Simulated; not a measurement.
{"formula": "Ca3NS", "space_group": "C2/c", "property": "band gap", "method": {"name": "HSE06, without phonons or spin–orbit coupling", "program": "dft", "known_error": "We have no test on such magnets, and in our tests on 44 magnetic insulators of 3d metals HSE06 missed the measured gap by 0.7 eV on average."}, "notes": ["Whether the gap is direct is judged in the zone of the magnetic cell, which is twice as large as the crystal's primitive cell and folds its bands.", "The remaining notes are on the crystal's structure and ground state.", "r²SCAN can choose the wrong magnetic order, or give one to a crystal that really has none."], "structure": {"cell": {"a": 12.832, "b": 11.169, "c": 6.576, "beta": 98.31}, "sites": [["Ca", "8f", 0.136, 0.0714, 0.137], ["Ca", "8f", 0.1422, 0.2465, 0.5954], ["Ca", "8f", 0.1477, 0.4382, 0.1748], ["N", "8f", 0.2496, 0.4182, 0.5094], ["S", "4e", 0, 0.2634, 0.25], ["S", "4e", 0, 0.9023, 0.25]], "relaxed_in": "r²SCAN", "starting_structure": "a calculated one from the Alexandria database"}, "values": {"band_gap_eV": 0.85, "gap_type": "indirect", "least_direct_gap_eV": 0.98}, "ground_state": {"method": "r²SCAN", "program": "dft", "energy_above_hull_meV_per_atom": 79, "band_gap_eV": 0.61, "magnetic_order": "antiferromagnetic"}, "notes_on_the_results": {"notes": ["The remaining notes are on the crystal's structure and ground state.", "Each spin is spread over several atoms or lies between them. The spin density's absolute value adds up to 0.75 μB per formula unit, and the moments within atomic spheres, without their signs, to 0.08. The state that counts as parallel spins has a net moment of 0.50 μB per formula unit, though part of that state's own spin density is opposed, so that its absolute value adds up to 0.79."]}, "run_times": {"this_property": ["HSE06 single point with band energies (40 atoms, 9 k-points, bands at 9 k-points, spin-polarised): 4.6 min on 32 vCPUs (Intel Xeon)."]}}